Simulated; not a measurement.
{"formula": "La8CoRuRh2", "space_group": "P2/m", "property": "orbital make-up of the electronic states", "method": {"name": "r²SCAN, with Löwdin's projections of the states", "program": "our DFT code", "known_error": "In our tests on 61 crystals, our DFT code and VASP agreed within 0.05 eV on a centre and 1 point on a share nine times in ten, but another choice of orbitals often changes a share by 10 to 60% of itself, and typically moves a centre by 0.1 eV, or by 0.3 for an early metal's d and 0.7 for a metal's p."}, "notes": ["Our DFT code projects the states on free atoms' orbitals, made orthogonal by Löwdin's method, and our own script averages over energy, so counts and shares are approximate.", "A shell's centre is the mean energy of the middle 80% of its filled states, over all its element's atoms, and its marks are the means around their 10% and 90% points. Its count includes its share of the bonds, so a formally empty shell has one too.", "Energies are from the Fermi level, and states are counted down to −12 eV, or −17 for La 5d. A shell may have gaps between its marks, so its centre is a mean and needn't be a level. Weight in a distant band can pull a mark far out, and the centre too.", "Densities of states are of both spins, and are converged to about 5%, except beside narrow peaks and in dips. Those at the Fermi level are averaged over about 0.1 eV, so beside a steep edge they take in its tail.", "The rest of the states lies in shells that aren't named, such as most elements' outer s, or in no orbital, as between the atoms. Most metals' empty p shells aren't projected on, so their neighbours' counts and shares take in part of that weight.", "The d shell of La is wide enough to take in part of the neighbours' states, so its weight in the filled states and at the Fermi level can be too high.", "The f shell of La is empty in the free atom, so its count is mixed in from other states, and its weight in the filled states and at the Fermi level depends much on the projection.", "The remaining notes are on the crystal's structure and ground state.", "r²SCAN puts the magnetic metals Cr, Fe and Co too low in energy beside many of their compounds, so one that has been made can seem unstable, most of all where that element is among its competing phases."], "values": {"filled_shells": {"La 5d": {"electrons_per_atom": 2.1, "centre_eV": -1.78, "lower_mark_eV": -3.2, "upper_mark_eV": -0.4}, "La 4f": {"electrons_per_atom": 0.2, "centre_eV": -1.89, "lower_mark_eV": -3.0, "upper_mark_eV": -0.4}, "Co 3d": {"electrons_per_atom": 8.0, "centre_eV": -1.67, "lower_mark_eV": -2.2, "upper_mark_eV": -1.3}, "Ru 4d": {"electrons_per_atom": 7.4, "centre_eV": -2.14, "lower_mark_eV": -2.9, "upper_mark_eV": -1.5}, "Rh 4d": {"electrons_per_atom": 8.3, "centre_eV": -2.9, "lower_mark_eV": -3.3, "upper_mark_eV": -2.1}}, "states_at_the_fermi_level_per_eV_per_atom": 0.77, "mean_states_per_eV_per_atom_in_ranges_from_the_fermi_level": {"−1.5 to 0 eV": 0.8, "−0.3 to 0 eV": 0.66, "0 to 0.3 eV": 0.93, "0 to 1.5 eV": 1.47}, "shares_at_the_fermi_level_percent": {"La 5d": 71, "La 4f": 7, "Rh 4d": 3, "Co 3d": 3, "Ru 4d": 2, "the rest": 15}, "states_at_the_fermi_level_per_eV_per_atom_of_its_element": {"La 5d": 0.82, "La 4f": 0.077, "Co 3d": 0.24, "Ru 4d": 0.14, "Rh 4d": 0.13}}, "structure": {"cell": {"a": 6.724, "b": 8.476, "c": 6.755, "beta": 89.74}, "sites": [["La", "2m", 0.2807, 0, 0.3194], ["La", "2n", 0.2807, 0.5, 0.3218], ["La", "4o", 0.2079, 0.2446, 0.8272], ["Co", "1a", 0, 0, 0], ["Ru", "1b", 0, 0.5, 0], ["Rh", "2l", 0.5, 0.2483, 0.5]], "relaxed_in": "r²SCAN", "starting_structure": "a calculated one from the Alexandria database"}, "ground_state": {"method": "r²SCAN", "program": "our DFT code", "energy_above_hull_meV_per_atom": 51, "magnetic_order": "none"}, "notes_on_the_results": {"notes": ["Within 1.5 eV of the Fermi level the density of states, per eV and atom and averaged over about 0.1 eV, is highest (1.95) at +0.95 eV. Within 1.5 eV of the Fermi level it is lowest (0.34) at −0.50 eV."]}, "run_times": {"this_property": ["Our DFT code, r²SCAN single point with density of states (12 atoms, 180 k-points, 800-point k-mesh for the density of states): 95 s on 16 vCPUs (AMD EPYC)."]}}